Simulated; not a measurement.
{"formula": "CoFe5(PO4)6", "space_group": "R3", "property": "relaxed structure and formation energy", "method": {"name": "r²SCAN+U (U = 2.3 eV on Co and 2.5 eV on Fe)", "program": "dft", "known_error": "On oxides and halides with a U in our tests, it missed measured formation enthalpies by 0.03 eV per atom and volumes by 1% on average. Its competing phases and elements may have used any of our builds. Put on one zero, their energies agreed within 0.13 meV per atom in nine of ten, but about one magnetic run in fifty ended in another state."}, "notes": ["A learned potential took the relaxation's first steps, and DFT finished it. No distortion of lower symmetry was looked for, except any that an order of spins or orbitals brings, so the crystal may be unstable against one.", "The hull is built from a list of measured and predicted phases of these elements, in the same method. Most of those were relaxed by a learned potential and then loosely by DFT, which in a few left the potential's cell as it was.", "The energies of the metals with a U, and of O₂, F₂ and Cl₂, each have a shift that is fitted to measured formation enthalpies.", "A label such as Fe1 counts that element's sites, in the structure's order.", "The formation energy is relative to Co's fitted energy, Fe's fitted energy, black P (measured enthalpies usually start from red P or else from white P, which lies higher) and O₂'s fitted energy.", "In our tests on oxides, the gap in r²SCAN with a U missed measured ones by 0.5 eV on average, and was about as often too wide as too narrow.", "r²SCAN+U can choose the wrong magnetic order, or give one to a crystal that really has none."], "caution": "Some of these results are doubtful; see the notes after them.", "values": {"formation_energy_eV_per_atom": -2.111, "energy_above_hull_meV_per_atom": 48, "band_gap_eV": 1.68, "gap_is_direct": false, "least_direct_gap_eV": 1.71, "density_g_per_cm3": 3.54, "volume_Å3_per_atom": 11.82, "magnetic_order": "ferrimagnetic", "kind_of_order_is_decided_in_this_method": false, "net_moment_μB_per_formula_unit": 1.0, "dimensions_of_bonding": 3, "is_polar": true, "nearest_neighbours_Å": {"P–O": 1.51, "Co–O": 1.89, "Fe–O": 1.9}, "neighbours": {"Co": "6 O (3 at 1.89 and 3 at 2.10 Å) [CoO₆ octahedron, uneven bonds, angles 75 to 104°]", "Fe1 and Fe4": "6 O at 2.05 to 2.09 Å [FeO₆ octahedron, angles 76 to 104°]", "Fe2, Fe3 and Fe5": "6 O at 1.90 to 2.11 Å [FeO₆ octahedron, uneven bonds, angles 75 to 102°]", "P1 and P2": "4 O at 1.51 to 1.56 Å", "O1, O7 and O8": "1 P at 1.56 Å and 2 Fe at 2.06 to 2.11 Å", "O2": "1 P at 1.56 Å, 1 Fe at 2.05 Å and 1 Co at 2.10 Å", "O3": "1 P at 1.52 Å and 1 Co at 1.89 Å (P–O–Co 148°)", "O4, O5 and O6": "1 P at 1.51 Å and 1 Fe at 1.90 Å (P–O–Fe 150°)"}, "shortest_distances_of_other_pairs_Å": {"Co–Fe": 2.92, "Fe–Fe": 2.94}, "lowest_mixture_of_other_formulas": [{"formula": "FePO4", "space_group": "P-1", "share_of_atoms": 0.5, "formation_energy_eV_per_atom": -2.197, "structure_is_from": "the Materials Project"}, {"formula": "Co3Fe4(PO4)6", "space_group": "P-1", "share_of_atoms": 0.343, "formation_energy_eV_per_atom": -2.156, "structure_is_from": "the Materials Project"}, {"formula": "Fe4(P2O7)3", "space_group": "P2_1/c", "share_of_atoms": 0.143, "formation_energy_eV_per_atom": -2.243, "structure_is_from": "the Materials Project"}, {"formula": "O2", "share_of_atoms": 0.014}], "energy_above_that_mixture_meV_per_atom": 48}, "structure": {"cell": {"a": 8.568, "c": 20.079}, "sites": [["Co", "3a", 0, 0, 0.0007], ["Fe", "3a", 0, 0, 0.1462], ["Fe", "3a", 0, 0, 0.2937], ["Fe", "3a", 0, 0, 0.5011], ["Fe", "3a", 0, 0, 0.6481], ["Fe", "3a", 0, 0, 0.7946], ["P", "9b", 0, 0.2977, 0.8983], ["P", "9b", 0.0348, 0.6667, 0.064], ["O", "9b", 0.0101, 0.1774, 0.5764], ["O", "9b", 0.0097, 0.8329, 0.075], ["O", "9b", 0.0118, 0.2057, 0.9611], ["O", "9b", 0.0107, 0.8063, 0.4595], ["O", "9b", 0.1393, 0.6773, 0.0019], ["O", "9b", 0.1425, 0.4613, 0.5032], ["O", "9b", 0.1667, 0.4883, 0.886], ["O", "9b", 0.1664, 0.6765, 0.3864]], "relaxed_in": "r²SCAN+U (U = 2.3 eV on Co and 2.5 eV on Fe)", "before_relaxation": {"source": "a calculated one from the Alexandria database", "space_group": "R3", "cell": {"a": 8.64, "c": 20.3}, "sites": [["Co", "3a", 0, 0, 0], ["Fe", "3a", 0, 0, 0.1454], ["Fe", "3a", 0, 0, 0.293], ["Fe", "3a", 0, 0, 0.5016], ["Fe", "3a", 0, 0, 0.6481], ["Fe", "3a", 0, 0, 0.794], ["P", "9b", 0.0002, 0.2969, 0.8983], ["P", "9b", 0.036, 0.6667, 0.064], ["O", "9b", 0.0104, 0.1779, 0.5765], ["O", "9b", 0.0098, 0.8323, 0.0751], ["O", "9b", 0.0115, 0.2053, 0.9612], ["O", "9b", 0.0111, 0.8069, 0.4593], ["O", "9b", 0.1395, 0.6772, 0.002], ["O", "9b", 0.143, 0.4622, 0.5036], ["O", "9b", 0.1664, 0.488, 0.8861], ["O", "9b", 0.1663, 0.6769, 0.3864]]}}, "notes_on_the_results": {"notes": ["Through its 6 O, Co shares a face with 1 Fe, and corners with 6 P. Through its 6 O, Fe1 shares faces with 1 Co and 1 Fe, and corners with 6 P. Through their 6 O, Fe2, Fe3 and Fe5 each share a face with 1 Fe, and corners with 6 P. Through its 6 O, Fe4 shares faces with 2 Fe, and corners with 6 P. Through its 4 O, each P shares corners with 1 Co and 5 Fe.", "The FePO₄ in the mixture lies 17 meV per atom below a measured form, which is in space group P3_121 (COD 1518115).", "No other structure of this formula was found to lie lower.", "Occupations of the d shells' natural orbitals, out of 1 for each spin, with U = 2.3 eV on Co and 2.5 eV on Fe: Co, majority 1.00 × 3, 0.99 × 2 and minority 1.00, 0.27 × 2, 0.16 × 2; Fe1, majority 1.00, 0.99 × 4 and minority 0.22 × 2, 0.09 × 2, 0.05; Fe2, majority 1.00, 0.99 × 4 and minority 0.22 × 2, 0.11 × 2, 0.08; Fe3, majority 1.00, 0.99 × 4 and minority 0.21 × 2, 0.11 × 2, 0.08. Other sites are left out.", "The electrons with a U may settle in several states, and this is the lowest that a search found in this cell.", "The band gap is indirect, from the zone-boundary point k = (0, 0, 1.5) to the zone-boundary point k = (0, 0.5, 1). Both edges of the gap belong to the majority spin. The least direct gap within one spin lies at a point near k = (0, 0, 0.8). Here k is in the reciprocal axes of the conventional cell."]}, "run_times": {"relaxation_and_ground_state": ["The learned potential PET-OMat, first guess at the structure, which DFT may not use (36 atoms): 9 s on 4 vCPUs (Intel Xeon).", "r²SCAN+U single point, 53 runs (spin-polarised): from 7 s (36 atoms, 3×3×3 k-mesh, light settings) to 40 s (72 atoms, 16 k-points, light settings) on 16 vCPUs (AMD EPYC), summing to 17 min.", "r²SCAN+U single point, 2 runs (36 atoms, 16 k-points, spin-polarised, light settings): 21 to 23 s each on 4 vCPUs (AMD EPYC).", "r²SCAN+U search for the lowest filling of the orbitals, 2 runs (36 atoms, 9 k-points, spin-polarised, light settings): 35 s to 6.1 min each on 4 vCPUs (AMD EPYC).", "r²SCAN+U relaxation, 2 runs (36 atoms, 3×3×3 k-mesh, spin-polarised): 24 s (5 steps) and 29 s (6 steps) on 16 vCPUs (AMD EPYC).", "r²SCAN+U single point (36 atoms, 3×3×3 k-mesh, light settings): 41 s on 4 vCPUs (AMD EPYC).", "r²SCAN+U single point with band energies, 2 runs (36 atoms, 98 k-points, spin-polarised): 69 s (bands at 44 k-points) and 73 s (bands at 40 k-points) on 16 vCPUs (AMD EPYC).", "Together these used 6.1 vCPU-hours."]}}